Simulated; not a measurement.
{"formula": "Li2CdIrF8", "space_group": "Cmmm", "property": "band gap", "method": {"name": "HSE06, without phonons or spin–orbit coupling", "program": "The DFT code (and the DFT code for the ground state's spin–orbit coupling)", "known_error": "In our one test on a magnet of a 4d or 5d metal HSE06's gap was about 2 eV wider than the measured one, and in 44 magnetic insulators of 3d metals it missed by 0.7 eV on average."}, "notes": ["The least direct gap is taken within one spin.", "Spin–orbit coupling, which is left out, may change this gap.", "An atomic sphere holds only a third to three quarters of a 4d or 5d ion's spin.", "Coordinates of k are in the reciprocal axes of the conventional cell.", "The remaining notes are on the crystal's structure and ground state.", "The magnetic orders were compared without spin–orbit coupling, which is strong on Ir, and can change which is lowest.", "r²SCAN can choose the wrong magnetic order, or give one to a crystal that really has none."], "caution": "The crystal's structure or ground state is in some doubt; see the notes after the results.", "structure": {"cell": {"a": 6.471, "b": 6.703, "c": 6.74}, "sites": [["Li", "4k", 0, 0, 0.2188], ["Cd", "2b", 0.5, 0, 0], ["Ir", "2c", 0.5, 0, 0.5], ["F", "4i", 0, 0.1858, 0], ["F", "4j", 0, 0.2144, 0.5], ["F", "8o", 0.2979, 0, 0.2829]], "relaxed_in": "r²SCAN", "starting_structure": "a calculated one from the Alexandria database"}, "values": {"band_gap_eV": 2.08, "gap_type": "indirect", "valence_top_at": "Γ", "conduction_bottom_at": "zone-boundary point k = (0.5, 0.5, 0)", "least_direct_gap_eV": 2.15, "least_direct_gap_at": "zone-boundary point k = (0, 0, 0.5)", "band_gap_with_spin_orbit_eV": null, "sizes_of_the_largest_moments_within_atomic_spheres_μB": {"Ir": 0.53}}, "ground_state": {"method": "r²SCAN", "program": "The DFT code, and the DFT code for spin–orbit coupling, in r²SCAN's locally collinear form", "energy_above_hull_meV_per_atom": 59, "band_gap_eV": 0.48, "band_gap_with_spin_orbit_eV": 0.79, "magnetic_order": "ferromagnetic", "kind_of_order_is_decided_in_this_method": false}, "notes_on_the_results": {"notes": ["Both edges belong to the minority spin.", "HSE06 with spin–orbit coupling isn't set up here for magnets. The change that the coupling makes in r²SCAN would leave a gap of 2.40 eV, but what it does to this partly filled shell there needn't hold in HSE06.", "The remaining notes are on the crystal's structure and ground state.", "The magnetic order is undecided, since the lowest states are too close to rank with confidence.", "Spin–orbit coupling takes the ground state's largest spin moment from 0.50 to 0.18 μB.", "The two runs' gaps are 0.82 eV with the coupling and 0.50 eV without it, and the gap that is given adds that change to the ground state's own.", "With spin–orbit coupling, Ir's spin density can point many ways within each atom, and r²SCAN has no unique form for that. The run with it takes the locally collinear form, which follows the spin's direction at each point. The gap and Ir's spin can depend strongly on that choice, and on the code. The projected form, which is the DFT code's default and takes only the spin along one axis, tends to give narrower gaps, and the multicollinear form wider ones. None is known to be the most accurate."]}, "run_times": {"this_property": ["HSE06 single point with band energies (12 atoms, 63 k-points, bands at 8 k-points, spin-polarised): 27 s on 16 vCPUs (Intel Xeon)."]}}